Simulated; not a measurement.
{"formula": "CdO", "space_group": "Fm-3m", "property": "surface energy and work function", "of": {"face": "(3 1 1)", "termination": "half a plane of O, with Cd at 0.71 Å beneath it as cut"}, "method": {"name": "r²SCAN on a slab", "program": "dft", "known_error": "In our r²SCAN tests, work functions were 0.2 eV too low on average and up to 0.7 (37 faces of 16 crystals), and five elements' mean surface energies within 21% of measurement; compounds' are untested."}, "notes": ["The surface stress is rough: in our test on one face of a metal, it went from 0.8 to 1.9 N/m with the mesh and the thickness.", "The cut leaves half of one plane on each side, and a face that ends in a whole plane can have very different values.", "The cut breaks 27.2 Cd–O (2.35 Å) bonds per nm², for the two new faces together.", "The slab is bare and stoichiometric. A learned potential (PET-OMat) chose its cut and starting positions, from which r²SCAN relaxed it. A reconstruction may have been missed, and no other thickness was tried.", "The remaining notes are on the crystal's structure and ground state.", "The gap of an oxide of Zn, Cd, In or tetravalent Sn in r²SCAN is often half the real one."], "caution": "Some of these results are doubtful; see the notes after them.", "structure": {"cell": {"a": 4.706}, "sites": [["Cd", "4a", 0, 0, 0], ["O", "4b", 0.5, 0.5, 0.5]], "relaxed_in": "r²SCAN", "starting_structure": "a measured one from the Crystallography Open Database", "slab": {"atoms": 44, "thickness_A": 15.6, "surface_cell": {"a": 5.76, "b": 6.66, "gamma": 73.2}}}, "values": {"surface_energy_J_per_m2": 1.12, "work_function_eV": null, "tensile_surface_stress_averaged_over_directions_N_per_m": 0.6, "outer_atoms_move_out_from_slab_middle_A": {"O": -0.14}}, "measured": ["Measured on CdO (Fm-3m): mean surface energy 0.5 J/m² (rough surface enthalpy from heat of dissolution of powder, heat of solution calorimetry)."], "ground_state": {"method": "r²SCAN", "program": "dft", "energy_above_hull_meV_per_atom": 0, "magnetic_order": "none"}, "notes_on_the_results": {"notes": ["The crystal has next to no gap, but the slab has one of 0.58 eV, and its Fermi level is taken at the middle of that. So its levels are unreliable, and aren't given as values.", "The remaining notes are on the crystal's structure and ground state.", "Learned potentials relaxed some other structures of this formula and put them higher, and DFT didn't calculate them, so one may still be lower."]}, "run_times": {"this_property": ["The learned potential PET-OMat, screening and relaxations of candidate slabs, 3 runs (at most 112 atoms): from 25 s (1 face) to 49 s (7 faces) on 16 vCPUs, summing to 1.8 min.", "r²SCAN relaxation in a fixed cell, 3 runs (cell with vacuum): from 10 s (14 atoms, 121 k-points, 3 steps) to 2.9 min (44 atoms, 42 k-points, 4 steps) on 16 vCPUs (AMD EPYC), summing to 3.9 min.", "r²SCAN single point, 3 runs: from 12 s (2 atoms, 8,092 k-points) to 30 s (4 atoms, 4,080 k-points) on 4 vCPUs (AMD EPYC), summing to 61 s.", "r²SCAN single point, 3 runs: from 23 s (24 atoms, 170 k-points, cell with vacuum) to 1.7 min (44 atoms, 90 k-points, cell with vacuum) on 16 vCPUs (AMD EPYC), summing to 2.7 min.", "r²SCAN single point with band energies, 3 runs (cell with vacuum): from 19 s (14 atoms, 289 k-points, bands at 28 k-points) to 2.6 min (44 atoms, 90 k-points, bands at 29 k-points) on 16 vCPUs (AMD EPYC), summing to 4.0 min.", "Together these used 3.4 vCPU-hours.", "These runs were for 3 cuts of its faces together."]}}